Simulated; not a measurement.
{"formula": "NaTmS2", "space_group": "R-3m", "property": "large polarons", "method": {"name": "r²SCAN, by Fröhlich's model and Feynman's solution of it, from the band masses, the Born charges and the vibrations at Γ", "program": "our DFT code", "known_error": "In our tests on six simple semiconductors and halides, the electrons' coupling lay within 20% of the value that follows from measurements in five (listed by Devreese, arXiv:cond-mat/0004497) and was half of it in CuCl (whose measured phonon we took from memory), and holes, edges of d or f bands and compounds of Pb, Bi or Po weren't tested; none of those tests used our PAW files with 4f in the core."}, "notes": ["With 4f held in the core, the band edges are those of the other electrons, and the real crystal may have a 4f level between them.", "Masses are in electron masses, at the polar phonons' energy from each band edge, and α is the Fröhlich coupling. The model leaves out short-range forces, which can trap a carrier whatever its α.", "Here k is in the reciprocal vectors of the cell that is given.", "The remaining notes are on the crystal's structure and ground state.", "Tm is calculated as trivalent, with its 4f electrons held in the core, so their moment and levels are left out. Its PAW file is pslibrary's, regenerated with an added f projector that was set by agreement with VASP.", "Tm's empty 4f level may really lie below the conduction band, and narrow the gap.", "The gap in r²SCAN is usually too narrow, unless a real 4f level lies inside it."], "caution": "The crystal's structure or ground state is in some doubt; see the notes after the results.", "values": {"electron_frohlich_coupling": 1.87, "electron_polaron_binding_meV": 73, "electron_polaron_mass_m_e": 0.8, "hole_frohlich_coupling": 2.24, "hole_polaron_binding_meV": 87, "hole_polaron_mass_m_e": 1.5, "mean_longitudinal_polar_phonon_meV": 38}, "structure": {"cell": {"a": 3.912, "c": 19.817}, "sites": [["Na", "3a", 0, 0, 0], ["Tm", "3b", 0, 0, 0.5], ["S", "6c", 0, 0, 0.2418]], "relaxed_in": "r²SCAN", "starting_structure": "a measured one from the Crystallography Open Database"}, "ground_state": {"method": "r²SCAN", "program": "our DFT code", "energy_above_hull_meV_per_atom": 0, "magnetic_order_without_4f_moments": "none"}, "notes_on_the_results": {"notes": ["ε∞ is 4.74 and ε₀ is 12.1, and 1/ε∞ − 1/ε₀, as a mean over directions, is 0.128. The longitudinal polar modes that screen most lie at about 39 meV.", "Electrons, at the zone-boundary point k = (0, 0.5, 1): the conductivity mass is 0.53, and α uses ⟨√m⟩² = 0.60. Summed over the polar modes, α is 1.87, and with a mean phonon of 38 meV the length √(ħ/2mω) is 13.0 Å. The polaron is bound by 73.0 meV, and its mass is 0.80. With the band's anisotropy, the coupling is taken to add to the polaron's mass as α = 2.16 would in a round band. By direction and band, the masses run from about 0.32 to 1.9 or more, so one mass stands for them only roughly.", "Holes, at Γ: the conductivity mass is 0.86, and α uses ⟨√m⟩² = 0.84, over 2 bands. Summed over the polar modes, α is 2.24, and with a mean phonon of 38 meV the length √(ħ/2mω) is 10.9 Å. The polaron is bound by 87.3 meV, and its mass is 1.5. With the band's anisotropy, the coupling is taken to add to the polaron's mass as α = 2.63 would in a round band. The bands' mixing, which is left out, would make the polaron heavier. By direction and band, the masses run from about 0.24 to 3.8 or more, so one mass stands for them only roughly.", "The remaining notes are on the crystal's structure and ground state.", "Learned potentials relaxed some other structures of this formula and put them higher, and DFT didn't calculate them, so one may still be lower."]}, "run_times": {"this_property": ["Our DFT code, r²SCAN DFPT Γ-point phonons, permittivity and Born charges with their ground state (4 atoms, 108 k-points, 256-point k-mesh for the field's response in a reduced basis, 400-point k-mesh for the sum of the electric susceptibility): 1.9 min on 4 vCPUs (Intel Xeon).", "Our DFT code, r²SCAN single point with band energies, 2 runs (4 atoms, 108 k-points): 5 s (bands at 56 k-points) and 8 s (bands at 98 k-points) on 4 vCPUs (Intel Xeon).", "Together these used 8.3 vCPU-minutes."]}}